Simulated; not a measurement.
{"property": "adsorption energy", "adsorbate": "ZnEt2", "adsorbate_name": "diethylzinc", "adsorbate_formula": "C4H10Zn", "surface": "bare θ-TaN(0001), ending in Ta", "series": ["Adsorption of ZnEt2 on the bare close-packed faces of TiN, TaN and WC, changing the compound"], "definition": "The energy of the slab with one adsorbate, less those of the relaxed clean slab and the free adsorbate, so that a negative one means binding. It has no zero-point, thermal or spin–orbit term.", "method": "Plane-wave PAW DFT, with a dipole correction and Gaussian smearing of 0.2 eV, extrapolated to none. r²SCAN+rVV10 relaxed the slabs at a cutoff of 570 eV with a shifted 2×2 mesh, and their energies are single points with a shifted 3×3 mesh. rev-vdW-DF2 and vdW-DF2 each relaxed the lowest structure and its references again, with no search of its own (so a looser form may be lower in it) and with the slab scaled to its own lattice, at 510 eV (570 for vdW-DF2). The free adsorbate is in a box, at Γ with 0.01 eV of smearing, relaxed from a conformer that the learned potential OrbMol chose. The DFT code's cutoffs are the middle of a smooth edge, and its single points have its search for lower electronic states. The slab's runs have no spin.", "slab": "The slab was cut from the bulk crystal, with 7 atomic layers, and Ta outermost on both sides. The lowest 3 are held at the bulk's places. Its cell has 48 Ta and 36 N, and one adsorbate on one side, which is 1.12 per nm².", "search": "The learned potential PET-MAD with D3 and another learned potential proposed poses from 240 starts and 48 further moves. DFT took a few steps in 12 trials, and went on to relax 3. The search was for the whole molecule, and didn't look for its reactions, whose products may lie much lower. Starts were put in contact, so a barrier may lie between the gas and a structure here.", "known_errors": "Against 5 measured energies of small molecules on RuO₂, IrO₂ and TiN, r²SCAN+rVV10 failed our check. It missed them by 0.47 eV on average (41% of their mean), mostly binding too strongly. The other methods' errors in the energies were 31% in rev-vdW-DF2, 17% in vdW-DF2 and 36% in RPBE. None of those adsorbates had Zn. Against the RPA on its own structures, on Cu, Ru, Mo and TiN, r²SCAN+rVV10 bound molecules more strongly by 0.42 eV on average (44%, in 38 cases), and atoms and radicals by 0.45 eV (12%, in 17). rev-vdW-DF2 did so by 21% and 13%. In 70 random cases, two searches that were at least as thorough as this one differed by over 0.05 eV in five (by up to 1.2 eV, or about 50%), and in a sixth only one of them found a minimum with the molecule whole. So a lower structure is missed in a few per cent or more. In 25 cases, 1.3 to 2 times the area moved the energy by 0.02 eV on average (1%), and 0.19 at most. On ten metallic faces two more held layers moved CO's and O's energies by 0.06 eV on average (2%), and by 0.13 at most.", "notes": ["θ-TaN has the structure of WC, and isn't the usual hexagonal phase, ε. Barrier films are mostly cubic or amorphous.", "The energies here count from a higher, metastable form."], "adsorption_energy_eV": {"r²SCAN+rVV10": -2.4, "rev-vdW-DF2": -1.98, "vdW-DF2": null}, "why_null": {"vdW-DF2": "It didn't keep this form in that functional. It is split into C2H5Zn (bonded to the surface's Ta) and C2H5 (bonded to the surface's Ta). Within the adsorbate 1 Zn–C bond opened."}, "agreement": "The 2 functionals agree on the sign. They span 0.42 eV, or 18% of r²SCAN+rVV10's value.", "lower_product_from_another_start": {"about": "So in r²SCAN+rVV10 the whole adsorbate is at best metastable. The barrier to this wasn't calculated and may be high, and other products may lie lower.", "binding": "It is split into C2H5Zn (bonded to the surface's Ta) and C2H5 (bonded to the surface's Ta). Within the adsorbate 1 Zn–C bond opened.", "energy_from_the_same_zero_eV": {"r²SCAN+rVV10": -4.19, "rev-vdW-DF2": -3.61, "vdW-DF2": -2.58}}, "log10_of_the_desorption_rate_per_s": {"about": "Only an estimate, which takes the binding energy for the barrier. Its prefactor of 1e16 per second is assumed, and could be off by two or three powers of ten. Each 0.1 eV of error in the energy is about another, and r²SCAN+rVV10 mostly binds too strongly, so the true rate is probably higher, and may lie outside the range. A reaction may come first.", "150 °C": {"r²SCAN+rVV10": -13, "range_over_the_functionals": [-13, -8]}, "300 °C": {"r²SCAN+rVV10": -5, "range_over_the_functionals": [-5, -1]}}, "in_r²SCAN+rVV10": {"geometry": {"about": "A bond here is a distance within 0.4 Å of the sum of two covalent radii, or 0.3 Å with H.", "binding": "Its Zn is bonded to 3 Ta of the surface; 1 of its C is bonded to 1 Ta of the surface; 1 of its H is bonded to 2 Ta of the surface.", "bonds_to_the_surface": {"adsorbate Zn (which had bonds to 2 C) to surface Ta (which had 3 N among its neighbours)": {"ang": [2.68, 2.81, 2.85], "bond_index_ICOBI": [0.17, 0.19, 0.19]}, "adsorbate C (which had bonds to 1 C, 2 H and 1 Zn) to surface Ta (which had 3 N among its neighbours)": {"ang": [2.29], "bond_index_ICOBI": [0.58]}, "adsorbate H (which had bonds to 1 C) to surface Ta (which had 3 N among its neighbours)": {"ang": [2.0, 2.28], "bond_index_ICOBI": [0.14, 0.09]}}, "height_of_its_lowest_Zn_over_the_outermost_Ta_ang": 2.2, "its_most_changed_bonds_free_and_adsorbed_ang": {"Zn–C": [[1.93, 2.238], [1.93, 1.962]], "C–H": [[1.096, 1.258], [1.092, 1.095], [1.094, 1.096], [1.094, 1.096]], "C–C": [[1.534, 1.52], [1.534, 1.526]]}, "angles_free_and_adsorbed_deg": {"at its bonded Zn": [[179.8], [108.7]]}, "largest_move_in_the_slab_but_for_H_ang": {"Ta": 0.1}, "shortest_distance_to_its_periodic_images_ang": 3.78}, "parts_of_the_energy_eV": {"straining_the_slab": 0.12, "straining_the_adsorbate": 1.87, "between_its_periodic_images_without_the_slab": -0.01, "joining_the_two_in_those_shapes": -4.38}, "rVV10's_term_within_the_whole_eV": -0.57, "bader_charges_e": {"net_on_the_adsorbate's_atoms": -0.7, "at_its_closest_bonds_before_and_after": {"adsorbate C (which had bonds to 1 C, 2 H and 1 Zn)": [-0.31, -0.44], "adsorbate Zn (which had bonds to 2 C)": [0.78, 0.24], "adsorbate H (which had bonds to 1 C)": [-0.03, -0.21], "surface Ta (which had 3 N among its neighbours)": [0.79, 1.05]}}, "dipole_of_the_free_adsorbate_debye": 0.04, "work_function_clean_and_covered_eV": [5.23, 4.78], "d_band_centre_of_the_clean_site_from_the_fermi_level_eV": {"Ta": 1.42}, "other_relaxed_structures": [{"binding": "Its Zn is bonded to 3 Ta of the surface; 2 of its H are each bonded to 1 Ta of the surface; 2 of its C are each bonded to 1 Ta of the surface.", "closest_bonds": ["adsorbate Zn (which had bonds to 2 C) to surface Ta (which had 3 N among its neighbours), 2.57 Å", "adsorbate Zn (which had bonds to 2 C) to surface Ta (which had 3 N among its neighbours), 2.59 Å"], "energy_from_the_same_zero_eV": -2.22}], "structure": {"about": "In Å, from the slab's nearest atom, with z along the outward normal.", "cell_ang": [[10.15, 0.0, 0.0], [-5.075, 8.79, 0.0], [0.0, 0.0, 33.0]], "adsorbate": ["Zn 0.78 1.44 2.12", "C 1.61 3.52 4.04", "C 1.10 2.08 3.95", "H 1.80 3.82 5.07", "H 2.54 3.65 3.48", "H 0.89 4.22 3.62", "H 0.17 1.95 4.51", "H 1.83 1.39 4.39", "C 0.46 -1.35 3.19", "C -0.33 -0.50 2.22", "H 0.55 -0.82 4.14", "H -0.05 -2.30 3.41", "H 1.46 -1.59 2.82", "H -0.77 -1.28 1.33", "H -1.26 -0.16 2.69"], "nearest_atoms_of_the_slab": ["Ta 0.00 0.00 0.00", "Ta -2.55 -1.43 -0.08", "Ta 0.03 -2.92 -0.09", "Ta 0.01 2.98 -0.10", "Ta 2.57 1.51 -0.10", "Ta 2.59 -1.44 -0.09", "N -1.68 0.04 -1.55", "N 0.87 -1.43 -1.55", "N -1.68 -2.90 -1.55", "Ta -2.55 1.54 -0.09", "Ta 2.54 4.42 -0.08", "N 0.86 1.50 -1.53"]}}, "as_the_other_functionals_relaxed_it": {"rev-vdW-DF2": {"lattice_longer_by_percent": 0.3, "bond_from_its_Zn_to_Ta_ang": 2.72}}, "orbital_levels_from_the_vacuum_eV": {"about": "An empty level within 1.2 eV of the vacuum is left out.", "r²SCAN+rVV10": {"free_adsorbate": {"highest_filled": -5.64}}}, "runs_below": "They are those on the slab with its adsorbate, and any that ran out of memory. The references' had like inputs, and are left out with their warnings. The first steps were stopped after six on purpose, which the DFT code can call a failure.", "run_times": ["run in the DFT code that needed more memory, 3 runs: 34 to 1,112 s each on 8 vCPUs (AMD EPYC).", "relaxations with a learned potential, and not DFT (99 atoms): 40 s on one shared H100.", "search for poses with the learned potential PET-MAD-S 1.6.0 and D3 (99 atoms): 643 s on 16 vCPUs (AMD EPYC).", "r²SCAN+rVV10 first steps from several poses in the DFT code, 4 runs (99 atoms): 740 to 1,686 s each on 8 vCPUs (AMD EPYC, Intel Xeon).", "r²SCAN+rVV10 relaxation, 3 runs (99 atoms): 608 to 1,075 s each on 8 vCPUs (AMD EPYC).", "r²SCAN+rVV10 single point (99 atoms): 1,038 s on 16 vCPUs (Intel Xeon).", "r²SCAN+rVV10 single point, 2 runs (99 atoms): 699 to 736 s each on 8 vCPUs (AMD EPYC).", "rev-vdW-DF2 relaxation, 2 runs (99 atoms): 593 to 709 s each on 8 vCPUs (AMD EPYC, Intel Xeon).", "rev-vdW-DF2 single point, 2 runs (99 atoms): 183 to 217 s each on 8 vCPUs (AMD EPYC).", "vdW-DF2 relaxation, 2 runs (99 atoms): 806 to 1,397 s each on 8 vCPUs (Intel Xeon).", "vdW-DF2 single point, 2 runs (99 atoms): 221 to 272 s each on 8 vCPUs (AMD EPYC)."]}